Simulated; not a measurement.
{"formula": "Ba2BiFeS5", "space_group": "Pnma", "property": "relaxed structure and ground state", "method": {"name": "revPBE", "program": "dft", "in_general": "The crystal is relaxed with density functional theory in a plane-wave PAW code, using revPBE, a GGA functional, with spin. DFT starts from a learned potential's guess (PET-MAD or PET-OMat) where that lies near the starting structure, and from the starting structure too where the guess goes far. A few collinear magnetic orders are tried wherever a moment survives, and the relaxation keeps the starting symmetry unless such an order lowers it. All this is at 0 K, for perfectly ordered crystals, without zero-point energy, spin–orbit coupling, a Hubbard U or long-range dispersion forces.", "caveats": ["Spin–orbit coupling, which is left out, may narrow or close this gap. In our tests on 266 insulators with bismuth, pooled over methods from PBE and r²SCAN to hybrids and G₀W₀, it took 0.45 eV off the gap in the median, and up to 1.7."]}, "structure": {"cell": {"a": 12.402, "b": 8.973, "c": 9.246}, "sites": [["Ba", "8d", 0.1756, 0.0068, 0.1188], ["Bi", "4c", 0.4818, 0.25, 0.9757], ["Fe", "4c", 0.4029, 0.25, 0.3225], ["S", "4c", 0.0033, 0.25, 0.9791], ["S", "4c", 0.2267, 0.25, 0.38], ["S", "4c", 0.2889, 0.25, 0.8738], ["S", "8d", 0.0581, 0.5452, 0.6809]], "relaxed_in": "revPBE", "starting_structure": "a measured one from the Crystallography Open Database", "before_relaxation": {"space_group": "Pnma", "cell": {"a": 12.121, "b": 8.913, "c": 8.837}, "sites": [["Ba", "8d", 0.1774, 0.0089, 0.1166], ["Bi", "4c", 0.4827, 0.25, 0.9673], ["Fe", "4c", 0.4052, 0.25, 0.3279], ["S", "4c", 0.0054, 0.25, 0.963], ["S", "4c", 0.2249, 0.25, 0.3835], ["S", "4c", 0.2854, 0.25, 0.8737], ["S", "8d", 0.0552, 0.5457, 0.6815]]}}, "values": {"volume_Å3_per_atom": 28.58, "density_g_per_cm3": 4.52, "formation_energy_eV_per_atom": -1.156, "band_gap_eV": 0.88, "least_direct_gap_eV": 0.88, "magnetic_order": "antiferromagnetic", "net_spin_moment_μB_per_formula_unit": 0.0, "largest_atomic_spin_moment_μB": 3.32}, "measured": ["Measured at an unlisted temperature: a = 12.121 Å, b = 8.913 Å and c = 8.837 Å (Geng et al., Inorganic Chemistry, 2011; COD 4324723). The relaxed volume is 7.8% larger. In the measured cell, the relaxed fractional coordinates put every atom within 0.15 Å of its measured place."], "notes_on_the_results": {"notes": ["Relaxed Ba₂BiFeS₅: space group Pnma, 36 atoms in the primitive cell, 28.58 Å³ per atom, 4.52 g/cm³", "Neighbours: Ba has 8 S at 3.32 to 3.46 Å. Bi has 6 S (3 at 2.57 to 2.69 and 3 at 3.16 to 3.32 Å). Fe has 4 S (1 at 2.22, 1 at 2.25 and 2 at 2.31 Å) [FeS₄ tetrahedron]. S1 has 1 Fe at 2.22 Å and 4 Ba at 3.32 Å. S2 has 1 Fe at 2.25 Å, 4 Ba (2 at 3.32 and 2 at 3.41 Å) and 1 Bi at 3.32 Å. S3 has 1 Bi at 2.57 Å and 4 Ba (2 at 3.33 and 2 at 3.44 Å). S4 has 1 Fe at 2.31 Å, 2 Bi at 2.69 and 3.16 Å and 2 Ba at 3.37 and 3.46 Å. The shortest Bi–Fe distance is 3.35 Å and Ba–Fe 3.71 Å.", "Formation energy: −1.156 eV per atom, from bcc Ba (space group Im-3m), rhombohedral Bi (space group R-3m), ferromagnetic bcc Fe (space group Im-3m) and orthorhombic S₈ (space group Fddd).", "Magnetism: antiferromagnetic, with no net moment. Spins are opposed in all of the Fe–Fe pairs at 6.06 Å and in half at 6.34 Å. The moments within atomic spheres, whose radii are about 0.4 of each atom's shortest bond and so grow with it, are Fe ±3.32, S1 ±0.19, S2 ±0.16, S4 ±0.14 μB. With these spins parallel, the net moment is 5.00 μB per formula unit, which counts the spin outside the spheres too.", "This is the lowest state found from ten collinear starts. On the structure relaxed from parallel spins, rougher runs with fewer k-points give the states these energies in meV per Fe, by the share of Fe–Fe pairs that are opposed: this order (all at 6.06 Å and half at 6.34 Å), −15.0; half at 6.06 Å and half at 6.34 Å, −13.7; all at 6.06 Å and none at 6.34 Å, −10.9; half at 6.06 Å and all at 6.34 Å, −9.8; parallel, 0. With the full k-points, and relaxed only where that promised a gain, this state lies 14.3 meV per Fe below parallel spins. Relaxing this order promised next to no gain, so its structure is the one to which the parallel start relaxed. The list leaves out further states, from −9.0 up.", "Band gap (revPBE): 0.88 eV, direct. That is in the zone of the magnetic cell, which is twice as large as the crystal's primitive cell and folds its bands. Spin–orbit coupling, which is left out, may narrow or close this gap. In our tests on 266 insulators with bismuth, pooled over methods from PBE and r²SCAN to hybrids and G₀W₀, it took 0.45 eV off the gap in the median, and up to 1.7."]}, "run_times": {"this_calculation": ["The learned potential PET-OMat, first guess at the structure, which DFT may not use (36 atoms): 11 s on 4 vCPUs (AMD EPYC).", "revPBE single point, 3 runs (36 atoms): from 29 s (18 k-points, light settings) to 2.3 min (18 k-points, spin-polarised) on 4 vCPUs (Intel Xeon), summing to 3.5 min.", "revPBE single point, 15 runs (spin-polarised): from 13 s (36 atoms, 18 k-points, light settings) to 62 s (72 atoms, 24 k-points) on 16 vCPUs, summing to 8.5 min.", "revPBE relaxation (36 atoms, 24 k-points, spin-polarised, 7 steps): 76 s on 16 vCPUs (Intel Xeon).", "revPBE single point with band energies, 2 runs (72 atoms, 24 k-points, spin-polarised): 2.2 min (bands at 25 k-points) and 4.4 min (bands at 56 k-points) on 16 vCPUs.", "Together these used 4.6 vCPU-hours."]}}